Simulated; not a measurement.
{"title": "V dissolved in NbSi₂", "series": ["Guests in NbSi₂, between the sites", "Guests in NbSi₂, on the Nb site", "Guests in NbSi₂, on the Si site", "V in silicides, between the sites", "V in silicides, on a metal's site", "V in silicides, on a non-metal's site"], "method": "Plane-wave PAW DFT in our DFT code, in a neutral periodic cell of the ideal crystal, of fixed size, at 0 K, with no zero-point energy or spin–orbit coupling. The learned potentials PET-MAD-S 1.6 and PET-OMat-S 1.0 proposed starting structures, and give none of the values. r²SCAN relaxed them with quicker settings: a 2×2×2 k-mesh, a smearing of 0.2 eV, coarser grids, larger cores for a host's late metals, and plane waves that fade out around 390 eV. r²SCAN's energies are single points at those structures, on a 5×5×5 mesh (interpolated from a coarser one) with that cutoff at 390 eV and a search for lower electronic and magnetic states, and are extrapolated from a smearing of 0.1 eV to none. PBEsol, RPBE and optB86b-vdW gave single points on the coarse mesh, with spin only where r²SCAN has moments and with those structures stretched to each one's own lattice, and take r²SCAN's correction for the mesh.", "definitions": "A solution energy is that of putting one guest atom in the crystal, and is positive where that costs energy. The guest comes from body-centred cubic V. A removed host atom goes to a reservoir at either of two limits. Each is where the host meets that pure element (body-centred cubic Nb; diamond-cubic Si) or, if that comes first, where the other element's vacancies cost nothing. Each method has its own limits, which are named as in r²SCAN. These are outer bounds, which ignore antisites, the host's other compounds and any that the guest would form. A relaxation volume is by how much the defect would swell the crystal at a fixed shape (which the bulk modulus also assumes), from the cell's pressure. The strain energy is roughly what that swelling would take off the solution energy, and hasn't been taken off. A route's highest saddle includes the making of any vacancy, and so is its activation energy in equilibrium, along its easiest direction. Routes and sites that aren't listed aren't compared, and may be lower.", "known_errors": "These solution energies haven't been checked against measurements. Interstitials' barriers in compounds haven't been checked against measurements. In compounds, activation energies were on average 51% off the measured ones, and 9 of 10 were too high. That misses our mark for the values. In tests, a final mesh 1.6 times as dense moved 9 solution energies by 0.03 eV on average (0.9% of their size, and 0.06 eV at most). Cells of twice the size moved 15 solution energies by 0.05 eV on average (1.4% of their size, and 0.19 eV at most). VASP in our DFT code's place moved 9 solution energies by 0.01 eV on average (0.3% of their size, and 0.03 eV at most).", "doubts": ["Some of these results are doubtful; see the notes after them."], "host": {"name": "NbSi₂", "structure": "CrSi₂ type", "space_group": "P6_222 (180)", "r²SCAN lattice constants, Å": [4.795, 4.795, 6.582], "r²SCAN bulk modulus, GPa": 185, "supercell": "162 sites, at least 13.16 Å from their images", "formation energy, eV per atom": {"r²SCAN": -0.54, "PBEsol": -0.66, "RPBE": -0.53, "optB86b-vdW": -0.53}, "r²SCAN mean Bader charges, e": {"Nb": 0.9, "Si": -0.45}, "r²SCAN chemical potentials, in eV from the pure elements'": {"Nb-rich": {"Nb": 0.0, "Si": -0.8}, "Si-rich": {"Nb": -1.61, "Si": 0.0}}}, "sites": {"on the Nb site": {"solution energy, eV": {"against pure Nb": {"r²SCAN": 0.51, "PBEsol": 0.47, "RPBE": 0.46, "optB86b-vdW": 0.48}, "Nb-rich": {"r²SCAN": 0.51, "PBEsol": 0.47, "RPBE": 0.46, "optB86b-vdW": 0.48}, "Si-rich": {"r²SCAN": -1.09, "PBEsol": -1.51, "RPBE": -1.11, "optB86b-vdW": -1.11}}, "agreement": "r²SCAN, PBEsol, RPBE and optB86b-vdW put its value against pure Nb from 0.46 to 0.51 eV, a spread of 10% of r²SCAN's value.", "in r²SCAN": {"guest's nearest atoms' distances, Å": {"Si": [2.55, 2.55, 2.55, 2.55, 2.68, 2.68, 2.68, 2.68, 2.81, 2.81], "Nb": [3.25, 3.25, 3.25, 3.25]}, "guest's Bader charge, e": 0.93, "guest's Bader volume, Å³": 10.4, "guest's moment, μB": 0.0, "relaxation volume, Å³": -5.4, "those distances in the perfect crystal, Å": {"Si": [2.61, 2.61, 2.61, 2.61, 2.74, 2.74, 2.74, 2.74, 2.84, 2.84], "Nb": [3.25, 3.25, 3.25, 3.25]}, "guest's distance from the site, Å": 0.0, "largest move of a host atom, Å": 0.06, "strain energy of the fixed cell, eV": 0.01, "atoms around the guest (x y z from it, Å)": "Si 1.22 0.65 2.15; Si -1.22 -0.65 2.15; Si -1.22 0.64 -2.15; Si 1.22 -0.64 -2.15; Si -2.35 1.29 0.00; Si 2.35 -1.29 0.00; Si 2.35 1.29 0.00; Si -2.35 -1.29 0.00; Si 0.00 2.81 0.00; Si 0.00 -2.81 0.00; Nb -1.20 2.08 2.20; Nb 1.20 -2.08 2.19; Nb -1.20 -2.08 -2.20; Nb 1.20 2.08 -2.20"}}, "on the Si site": {"solution energy, eV": {"against pure Si": {"r²SCAN": 1.5, "PBEsol": 1.77, "RPBE": 1.47, "optB86b-vdW": 1.53}, "Nb-rich": {"r²SCAN": 0.69, "PBEsol": 0.78, "RPBE": 0.68, "optB86b-vdW": 0.73}, "Si-rich": {"r²SCAN": 1.5, "PBEsol": 1.77, "RPBE": 1.47, "optB86b-vdW": 1.53}}, "agreement": "r²SCAN, PBEsol, RPBE and optB86b-vdW put its value against pure Si from 1.47 to 1.77 eV, a spread of 20% of r²SCAN's value.", "in r²SCAN": {"guest's nearest atoms' distances, Å": {"Si": [2.6, 2.6, 2.7, 2.7, 2.74, 3.19, 3.19, 3.23, 3.24], "Nb": [2.64, 2.64, 2.7, 2.81, 2.82]}, "guest's Bader charge, e": 0.71, "guest's Bader volume, Å³": 11.1, "guest's moment, μB": 0.0, "relaxation volume, Å³": 2.9, "those distances in the perfect crystal, Å": {"Si": [2.56, 2.56, 2.63, 2.84, 2.84, 3.16, 3.16], "Nb": [2.61, 2.61, 2.74, 2.74, 2.84]}, "guest's distance from the site, Å": 0.16, "largest move of a host atom, Å": 0.07, "strain energy of the fixed cell, eV": 0.0, "atoms around the guest (x y z from it, Å)": "Si -1.26 0.57 2.19; Si -0.14 -1.38 -2.20; Nb 1.13 -0.75 2.26; Nb -0.09 1.36 -2.26; Si 2.32 -1.37 0.00; Nb 2.33 1.35 0.00; Si -0.03 2.70 0.00; Si -2.38 -1.37 0.00; Nb -0.08 -2.81 -0.03; Nb -2.47 1.34 0.02; Si 2.32 -0.08 -2.19; Si 1.09 2.06 2.19; Si -1.27 -2.03 2.17; Si -2.39 -0.08 -2.18"}}, "added, as an interstitial": {"solution energy, eV": {"r²SCAN": 3.31, "PBEsol": 3.45, "RPBE": 3.25, "optB86b-vdW": 3.21}, "agreement": "r²SCAN, PBEsol, RPBE and optB86b-vdW put it from 3.21 to 3.45 eV, a spread of 7% of r²SCAN's value.", "in r²SCAN": {"form": "The guest lies off the sites, 1.74 Å from the nearest.", "guest's nearest atoms' distances, Å": {"Si": [2.19, 2.19, 2.23, 2.23], "Nb": [2.55, 2.55, 2.8, 2.8]}, "guest's Bader charge, e": 0.16, "guest's Bader volume, Å³": 10.6, "guest's moment, μB": 0.0, "relaxation volume, Å³": 19.5, "atoms around the guest (x y z from it, Å)": "Si -1.64 0.53 1.35; Si 1.64 0.53 -1.35; Si -1.51 -0.99 -1.30; Si 1.51 -0.99 1.30; Nb 1.29 1.92 1.07; Nb -1.29 1.92 -1.07; Nb 1.25 -2.25 -1.08; Nb -1.25 -2.25 1.08; Nb 0.01 -0.16 -3.26; Nb -0.01 -0.16 3.27", "strain energy of the fixed cell, eV": 0.09}}}, "compared": {"Nb-rich": {"lowest of these sites": {"r²SCAN": "Nb site", "PBEsol": "Nb site", "RPBE": "Nb site", "optB86b-vdW": "Nb site"}, "each route's highest saddle over the guest on its lowest site, eV": {"as an interstitial": {"r²SCAN": 3.89, "PBEsol": 4.05, "RPBE": 3.84, "optB86b-vdW": 3.86}, "by Nb vacancies": {"r²SCAN": 8.85, "PBEsol": 8.71, "RPBE": 8.2, "optB86b-vdW": 8.36}}, "lowest of these routes": {"r²SCAN": "as an interstitial", "PBEsol": "as an interstitial", "RPBE": "as an interstitial", "optB86b-vdW": "as an interstitial"}}, "Si-rich": {"lowest of these sites": {"r²SCAN": "Nb site", "PBEsol": "Nb site", "RPBE": "Nb site", "optB86b-vdW": "Nb site"}, "each route's highest saddle over the guest on its lowest site, eV": {"as an interstitial": {"r²SCAN": 5.5, "PBEsol": 6.02, "RPBE": 5.42, "optB86b-vdW": 5.45}, "by Nb vacancies": {"r²SCAN": 7.25, "PBEsol": 6.73, "RPBE": 6.62, "optB86b-vdW": 6.76}}, "lowest of these routes": {"r²SCAN": "as an interstitial", "PBEsol": "as an interstitial", "RPBE": "as an interstitial", "optB86b-vdW": "as an interstitial"}}}, "notes_on_the_results": {"doubts": ["The route by Nb vacancies has doubts, which its own record lists."]}, "run_times": ["r²SCAN relaxation of the perfect supercell, in our DFT code (162 atoms): 75 s on 16 vCPUs (AMD EPYC).", "r²SCAN single points at the full cutoff, on the fine mesh with a search for lower electronic states, and on the coarse mesh, in our DFT code, 6 runs (162 to 163 atoms): 30 to 46 s each on one H100.", "single points in PBEsol, RPBE, optB86b-vdW, in our DFT code, 4 runs (162 to 163 atoms): 15 to 47 s each on one H100.", "relaxations of a reference crystal or molecule in each functional, in our DFT code, 8 runs (1 to 9 atoms): 5 to 38 s each on 8 vCPUs (AMD EPYC).", "a search for single sites' forms with the learned potential PET-OMat-S 1.0, which only proposes structures, 2 runs (162 atoms): 50 to 52 s each on 4 vCPUs (AMD EPYC).", "r²SCAN relaxations of one site, in our DFT code, 2 runs (162 atoms): 422 to 1,295 s each on 8 vCPUs (AMD EPYC 9755).", "a search for forms and paths with the learned potential PET-OMat-S 1.0, which only proposes structures (163 atoms): 582 s on 8 vCPUs (Intel Xeon).", "a stretch of the search for the lowest path, which is many r²SCAN relaxations and elastic bands, in our DFT code (163 atoms): 1,092 s on one H100."]}